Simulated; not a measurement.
{"formula": "Sn3Sb2Se", "space_group": "P2_1/c", "property": "Mössbauer parameters", "of": {"nucleus": "121Sb"}, "method": {"name": "r²SCAN+rVV10", "program": "dft", "known_error": "In our tests its isomer shifts missed 16 measured ones by 0.5 mm/s on average, and its quadrupole couplings missed 83 measured ones of various elements, three of them Sb's, by 10% in the median."}, "notes": ["The parameters are for atoms at rest. Velocities are for the γ ray of 37.13 keV. The coupling is eQVzz, for the ground level's tabulated quadrupole moment Q of −543 mb (Stone, IAEA, INDC(NDS)-0833, 2021). A site's number counts its element's sites in the structure's order.", "The isomer shift is against InSb, from the density at the nucleus by a straight line that is fitted to the measured shifts of 16 sites. In our tests that line put InSb itself at +0.47 mm/s, and not at zero. How well it ranks similar crystals hasn't been tested.", "Spin–orbit coupling is left out, which can move the gradients at and beside Sn and Sb. In our tests it moved some heavy elements' by next to nothing, and Bi's in Bi₂Se₃ by over half.", "Where the asymmetry is near 1, the signs and Vzz's axis say little."], "caution": "Some of these results are doubtful; see the notes after them.", "values": {"sites": {"Sb1": {"isomer_shift_mm_per_s": -1.24, "quadrupole_coupling_mm_per_s": -1.18, "Vzz_1e21_V_per_m2": 2.69, "asymmetry": 0.95, "Vzz_axis": "at 70° to its shortest bond (to Sn)"}, "Sb2": {"isomer_shift_mm_per_s": -0.94, "quadrupole_coupling_mm_per_s": -1.47, "Vzz_1e21_V_per_m2": 3.35, "asymmetry": 0.79, "Vzz_axis": "towards a neighbouring Sn"}}, "mean_isomer_shift_mm_per_s": -1.09}, "structure": {"cell": {"a": 6.061, "b": 12.852, "c": 8.619, "beta": 90.16}, "sites": [["Sn", "4e", 0.2287, 0.0823, 0.1197], ["Sn", "4e", 0.247, 0.7434, 0.6159], ["Sn", "4e", 0.2526, 0.0853, 0.621], ["Sb", "4e", 0.2489, 0.5828, 0.8762], ["Sb", "4e", 0.2554, 0.2505, 0.8755], ["Se", "4e", 0.2355, 0.5861, 0.3812]], "relaxed_in": "r²SCAN+rVV10", "starting_structure": "a calculated one from the Alexandria database"}, "ground_state": {"method": "r²SCAN+rVV10", "program": "dft", "energy_above_hull_meV_per_atom": 35, "magnetic_order": "none"}, "notes_on_the_results": {"notes": ["At Sb1, a coarser mesh of k-points changes the quadrupole coupling by 0.22 mm/s.", "At Sb2, a coarser mesh of k-points changes the quadrupole coupling by 0.13 mm/s.", "By Löwdin's projections, Sb1's valence shell holds 1.65 s and 3.34 p electrons, of which the p orbital along the axis of Vzz holds 1.10 electrons, and the two across it 1.12 each on average; Sb2's valence shell holds 1.63 s and 3.40 p electrons, of which the p orbital along the axis of Vzz holds 1.11 electrons, and the two across it 1.14 each on average. These counts move charge from anions to cations, so they compare only between sites with like neighbours, and to about 0.03 electron. In our tests an imbalance of under 0.2 electron followed the gradient poorly. In a few test crystals an s electron was worth about −19 mm/s of shift, and a p electron +1."]}, "run_times": {"this_property": ["r²SCAN+rVV10 single point with electric field gradients, 2 runs (24 atoms): 54 s (144 k-points) and 2.4 min (288 k-points) on 16 vCPUs (Intel Xeon).", "r²SCAN+rVV10 single point (24 atoms, 144 k-points): 65 s on 16 vCPUs (Intel Xeon).", "Together these used 70 vCPU-minutes."]}}